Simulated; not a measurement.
{"formula": "K2BiInBr6", "space_group": "R3", "property": "refractive index and optical absorption", "method": {"name": "r²SCAN with spin–orbit coupling, by independent particles, with the shift that would give HSE06's gap without the coupling, and without excitons, local fields or phonons", "program": "dft", "known_error": "In our tests it missed 15 measured gaps of compounds of Tl, Pb or Bi by 0.4 eV on average, mostly too low, and eight refractive indices were 4% too high."}, "notes": ["Each transition is smeared by 0.1 eV, which limits how well an onset is placed.", "The remaining notes are on the crystal's structure and ground state.", "Without spin–orbit coupling, the gap in r²SCAN+rVV10 of a compound of Pb, Bi or Po can be far wider than the real one, as it is in PbTe and Bi₂Te₃.", "With spin–orbit coupling a gap in r²SCAN+rVV10 is usually too narrow, so it needn't be nearer the real one than the gap without."], "structure": {"cell": {"a": 8.025, "c": 20.259}, "sites": [["K", "3a", 0, 0, 0], ["K", "3a", 0, 0, 0.4886], ["Bi", "3a", 0, 0, 0.6995], ["In", "3a", 0, 0, 0.2068], ["Br", "9b", 0.0086, 0.3946, 0.4423], ["Br", "9b", 0.0653, 0.6941, 0.2791]], "relaxed_in": "r²SCAN+rVV10", "starting_structure": "a calculated one from the Alexandria database"}, "values": {"refractive_index_at_long_wavelengths": 2.22, "electronic_permittivity": 4.94, "refractive_index_at_589_nm": 2.46, "refractive_index_at_589_nm_by_polarisation": {"across c": 2.43, "along c": 2.53}, "birefringence_at_long_wavelengths": 0.009, "birefringence_at_589_nm": 0.105, "abbe_number": null, "onset_of_direct_absorption_at_1_per_μm_eV": 1.27, "onset_above_band_gap_eV": 0.07, "onset_of_direct_absorption_at_10_per_μm_eV": 1.93, "direct_absorption_at_589_nm_per_μm": 17, "efficiency_of_an_ideal_solar_cell_0.5_μm_thick_by_direct_absorption_percent": 30.2}, "ground_state": {"method": "r²SCAN+rVV10", "program": "dft", "energy_above_hull_meV_per_atom": 71, "magnetic_order": "none"}, "notes_on_the_results": {"notes": ["Every transition is moved up by 0.30 eV, which without the coupling would make the least direct gap 2.21 eV, as in HSE06. The coupling narrows r²SCAN's least direct gap by 1.01 eV, to 0.90 eV, which the shift makes 1.20 eV. It narrows r²SCAN's band gap by 1.02 eV, and the same change turns the 2.21 eV in HSE06 into 1.20 eV.", "All polarisations reach 1 per μm together, at 1.27 eV.", "Up to 8 eV, the mean ε₂, smoothed by 0.1 eV, has peaks of 4.0 at 2.3 eV, 4.3 at 3.6 eV and 4.2 at 5.6 eV.", "Light of 589 nm lies above the direct gap, so the index there is the real part of a complex one, which we haven't tested and which can change fast with the wavelength. The mean index doesn't rise from 656 nm to 486, where it is 2.75 and 1.67, so it has no Abbe number.", "Sunlight (AM1.5G) offers 40.2 mA/cm² above the band gap of 1.20 eV, of which a film 500 nm thick on a mirror, with no reflection at its front, absorbs 36.5. With only the radiative loss of a perfect absorber with that gap, a film's efficiency would be 30.2%.", "Without the coupling, by the same functional and shift, absorption would reach 1 per μm at 2.24 eV, which is 0.03 eV above its band gap of 2.21 eV; the spread between polarisations would be 0.11 eV; the index at 589 nm would be 2.41; a film's efficiency would be 17.4%."]}, "run_times": {"this_property": ["r²SCAN single point, 2 runs (10 atoms): 8 s (3×3×3 k-mesh) and 26 s (5×5×5 k-mesh) on 4 vCPUs (Intel Xeon).", "r²SCAN single point with band energies, 2 runs (10 atoms, 3×3×3 k-mesh): 10 s (bands at 3 k-points) and 34 s (bands at 43 k-points) on 4 vCPUs (Intel Xeon).", "HSE06 single point with band energies (10 atoms, 3×3×3 k-mesh, bands at 1 k-point): 23 s on 16 vCPUs (Intel Xeon).", "r²SCAN+SOC single point with band energies (10 atoms, 3×3×3 k-mesh, with a search for the band edges over many further k-points): 14 s on 16 vCPUs (Intel Xeon).", "r²SCAN+SOC single point with independent-particle optics (10 atoms, 5×5×5 k-mesh, 10×10×10 k-mesh for the optics, 216 bands): 7.2 min on 16 vCPUs (Intel Xeon).", "r²SCAN single point with independent-particle optics (10 atoms, 5×5×5 k-mesh, 10×10×10 k-mesh for the optics, 108 bands): 1.9 min on 16 vCPUs (Intel Xeon).", "r²SCAN single point with independent-particle optics (10 atoms, 4×4×4 k-mesh, 108 bands, k·p interpolation between the k-points): 73 s on 4 vCPUs (Intel Xeon).", "Together these used 2.8 vCPU-hours."]}}